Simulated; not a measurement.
{"formula": "Mg3Ni3PtO8", "space_group": "R-3m", "property": "altermagnetism and spin splitting", "method": {"name": "r²SCAN+U (U = 2.4 eV on Ni)", "program": "dft", "known_error": "Its classing of a given order agreed with a second analysis for all 137 antiferromagnets in our tests, so it is as sure as the calculated order and structure."}, "notes": ["The values leave out spin–orbit coupling.", "The remaining notes are on the crystal's structure and ground state.", "In our tests on oxides of divalent Mn or Ni, the gap in r²SCAN with a U was mostly too narrow, by up to 1.8 eV.", "r²SCAN+U can choose the wrong magnetic order, or give one to a crystal that really has none."], "values": {"is_altermagnet": false, "largest_spin_moment_within_a_sphere_μB": 1.71}, "structure": {"cell": {"a": 5.987, "c": 14.531}, "sites": [["Mg", "9d", 0.5, 0, 0.5], ["Ni", "9e", 0.5, 0, 0], ["Pt", "3a", 0, 0, 0], ["O", "6c", 0, 0, 0.2484], ["O", "18h", 0.1593, 0.8407, 0.0795]], "relaxed_in": "r²SCAN+U (U = 2.4 eV on Ni)", "starting_structure": "a calculated one from the Alexandria database"}, "ground_state": {"method": "r²SCAN+U", "program": "dft", "energy_above_hull_meV_per_atom": 24, "magnetic_order": "antiferromagnetic"}, "notes_on_the_results": {"notes": ["In the calculated order, spins are parallel out to 2.99 Å, and opposed in all of the Ni–Ni pairs at 5.14 Å and in none at 5.18 Å. The real crystal's pattern can be another.", "It isn't an altermagnet, since a translation takes one spin's atoms to the other's, which makes the two spins' bands the same at every k-point. None of the orders that were searched is one."]}}